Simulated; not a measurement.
{"formula": "BaIrO3", "space_group": "Pm-3m", "property": "relaxed structure and ground state", "method": {"name": "PBE", "program": "dft", "in_general": "The crystal is relaxed with density functional theory in a plane-wave PAW code, using PBE, a GGA functional, with spin. DFT starts from a learned potential's guess (PET-MAD or PET-OMat) where that lies near the starting structure, and from the starting structure too where the guess goes far. A few collinear magnetic orders are tried wherever a moment survives, and the relaxation keeps the starting symmetry unless such an order lowers it. All this is at 0 K, for perfectly ordered crystals, without zero-point energy, spin–orbit coupling, a Hubbard U or long-range dispersion forces."}, "values": {"volume_Å3_per_atom": 13.38, "density_g_per_cm3": 9.37, "formation_energy_eV_per_atom": -1.476, "band_gap_eV": 0.0, "magnetic_order": "none"}, "structure": {"cell": {"a": 4.06}, "sites": [["Ba", "1a", 0, 0, 0], ["Ir", "1b", 0.5, 0.5, 0.5], ["O", "3c", 0, 0.5, 0.5]], "relaxed_in": "PBE", "starting_structure": "a calculated one from the Materials Project", "before_relaxation": {"space_group": "Pm-3m", "cell": {"a": 4.077}, "sites": [["Ba", "1a", 0, 0, 0], ["Ir", "1b", 0.5, 0.5, 0.5], ["O", "3c", 0, 0.5, 0.5]]}}, "notes_on_the_results": {"notes": ["Relaxed BaIrO₃: space group Pm-3m, 5 atoms in the primitive cell, 13.38 Å³ per atom, 9.37 g/cm³", "Neighbours: Ba has 12 O at 2.87 Å [BaO₁₂ cuboctahedron]. Ir has 6 O at 2.03 Å [IrO₆ octahedron]. O has 2 Ir at 2.03 Å (180° apart) and 4 Ba at 2.87 Å. The shortest Ba–Ir distance is 3.52 Å.", "Formation energy: −1.476 eV per atom, from bcc Ba (space group Im-3m), fcc Ir (space group Fm-3m) and O₂ molecules.", "Magnetism: no moments. Weak ones appear on a coarse mesh of k-points, but not on the finest.", "Band gap (PBE): none, so it is a metal. The density of states at the Fermi level, averaged over about 0.1 eV, is 0.87 per eV per atom."]}, "run_times": {"this_calculation": ["The learned potential PET-MAD, first guess at the structure, which DFT may not use (5 atoms): 11 s on 4 vCPUs (AMD EPYC).", "PBE single point, 14 runs: from 3 s (5 atoms, 256 k-points, light settings) to 39 s (10 atoms, 864 k-points, spin-polarised) on 4 vCPUs, summing to 2.2 min.", "PBE relaxation (5 atoms, 9×9×9 k-mesh, spin-polarised, 4 steps): 10 s on 4 vCPUs (Intel Xeon).", "PBE single point with band energies (5 atoms, 686 k-points, bands at 140 k-points): 5 s on 4 vCPUs (Intel Xeon).", "Together these used 10 vCPU-minutes."]}}